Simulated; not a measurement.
{"formula": "TaP2O7", "space_group": "P2_1", "property": "band gap", "method": {"name": "HSE06, without phonons or spin–orbit coupling", "program": "dft", "known_error": "In our one test on a magnet of a 4d or 5d metal HSE06's gap was about 2 eV wider than the measured one, and in 44 magnetic insulators of 3d metals it missed by 0.7 eV on average."}, "notes": ["Spin–orbit coupling, which is left out, may change this gap.", "An atomic sphere holds only a third to three quarters of a 4d or 5d ion's spin.", "The remaining notes are on the crystal's structure and ground state.", "The magnetic orders were compared without spin–orbit coupling, which is strong on Ta, and can change which is lowest.", "r²SCAN can choose the wrong magnetic order, or give one to a crystal that really has none."], "caution": "Some of these results are doubtful; see the notes after them.", "values": {"band_gap_eV": 1.74, "gap_type": "direct", "valence_top_at": "Γ", "conduction_bottom_at": "Γ", "least_direct_gap_eV": 1.74, "band_gap_with_spin_orbit_eV": null, "sizes_of_the_largest_moments_within_atomic_spheres_μB": {"Ta": 0.41}}, "structure": {"cell": {"a": 5.015, "b": 8.403, "c": 6.95, "beta": 106.92}, "sites": [["Ta", "2a", 0.2093, 0, 0.2261], ["P", "2a", 0.235, 0.7297, 0.5998], ["P", "2a", 0.3945, 0.3167, 0.0134], ["O", "2a", 0.0062, 0.1692, 0.3267], ["O", "2a", 0.1266, 0.8262, 0.4106], ["O", "2a", 0.1648, 0.4391, 0.9754], ["O", "2a", 0.2894, 0.148, 0.0128], ["O", "2a", 0.4072, 0.8536, 0.7651], ["O", "2a", 0.4246, 0.8357, 0.1282], ["O", "2a", 0.4258, 0.5941, 0.5822]], "relaxed_in": "r²SCAN", "starting_structure": "a guess, made by putting other elements into another crystal's structure, and relaxing or resizing it with learned potentials"}, "ground_state": {"method": "r²SCAN", "program": "dft", "energy_above_hull_meV_per_atom": 72, "band_gap_eV": 0.57, "band_gap_with_spin_orbit_eV": 0.56, "magnetic_order": "ferromagnetic", "kind_of_order_is_decided_in_this_method": false}, "notes_on_the_results": {"notes": ["Both edges belong to the majority spin.", "HSE06 can hold up moments and open a false gap in a compound of a 4d or 5d metal that is really a metal, as many ruthenates and molybdates are.", "HSE06 with spin–orbit coupling isn't set up here for magnets. The change that the coupling makes in r²SCAN would leave a gap of 1.73 eV, but what it does to this partly filled shell there needn't hold in HSE06.", "The remaining notes are on the crystal's structure and ground state.", "The magnetic order is undecided, since the lowest states are too close to rank with confidence.", "The gap depends on the order: in r²SCAN and on the same k-points, another state, with opposed spins and no net moment, has a gap that is 0.13 eV wider."]}, "run_times": {"this_property": ["HSE06 single point with band energies (20 atoms, 36 k-points, bands at 7 k-points, spin-polarised): 72 s on 16 vCPUs (AMD EPYC)."]}}